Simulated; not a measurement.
{"formula": "AlCrMoO6", "space_group": "P4_2nm", "property": "magnetic ground state among collinear orders", "method": {"name": "r²SCAN+U (U = 1 eV on Cr and 2.7 eV on Mo)", "program": "dft", "known_error": "On oxides and halides with a U in our tests, it told rightly whether a magnet has a net moment or is an antiferromagnet in 158 of 184, missed measured ordered moments by 0.3 μB on average, and gave an order to 10 of 11 that really have none. Its competing phases and elements may have used one too. Put on one zero, their energies agreed within 0.13 meV per atom in nine of ten, but about one magnetic run in fifty ended in another state."}, "notes": ["The moments are spins alone, and a site's is that within a sphere whose radius is about 0.4 of its atom's shortest bond.", "In our tests on oxides, the gap in r²SCAN with a U missed measured ones by 0.5 eV on average, and was about as often too wide as too narrow."], "caution": "Some of these results are doubtful; see the notes after them.", "structure": {"cell": {"a": 4.533, "c": 8.722}, "sites": [["Al", "2a", 0, 0, 0], ["Cr", "2a", 0, 0, 0.3298], ["Mo", "2a", 0, 0, 0.663], ["O", "4c", 0.191, 0.191, 0.8325], ["O", "4c", 0.1969, 0.1969, 0.1598], ["O", "4c", 0.2025, 0.2025, 0.5061]], "relaxed_in": "r²SCAN+U (U = 1 eV on Cr and 2.7 eV on Mo)", "starting_structure": "a calculated one from the Alexandria database"}, "values": {"magnetic_order": "antiferromagnetic", "kind_of_order_is_decided_in_this_method": true, "net_moment_μB_per_formula_unit": 0.0, "site_moments_μB": {"Cr": [2.36, -2.36], "Mo": [0.05, -0.05]}, "list_of_orders": [{"order": "the ground state's order (spins opposed in none of the Cr–Cr pairs at 4.53 Å and all at 5.41 Å)", "energy_meV_per_magnetic_atom": -3.2}, {"order": "spins opposed in all of the Cr–Cr pairs at 4.53 Å and half at 5.41 Å", "energy_meV_per_magnetic_atom": -3.1}, {"order": "spins opposed in half of the Cr–Cr pairs at 4.53 Å and half at 5.41 Å", "energy_meV_per_magnetic_atom": -2.0}, {"order": "spins opposed in none of the Cr–Cr pairs at 4.53 Å and half at 5.41 Å", "energy_meV_per_magnetic_atom": -1.6}, {"order": "parallel spins", "energy_meV_per_magnetic_atom": 0}]}, "ground_state": {"method": "r²SCAN+U", "program": "dft", "energy_above_hull_meV_per_atom": 33}, "notes_on_the_results": {"notes": ["By their coarse meshes of k-points, the list's energies can be several meV off.", "Spins are parallel out to 4.53 Å, and opposed in all of the Cr–Cr pairs at 5.41 Å and in none at 6.41 Å. The spins form alternating (001) layers, 4.4 Å apart.", "This is the lowest state found from eight collinear starts. The list's distances and energies, per Cr, are from rougher runs with fewer k-points, on the structure relaxed from parallel spins. With the full k-points, and relaxed only where that promised a gain, this state lies 3.1 meV per Cr below parallel spins. Relaxing this order promised next to no gain, so its structure is the one to which the parallel start relaxed. The list leaves out the state without moments, which lies at +2760."]}}